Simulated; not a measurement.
{"formula": "Ca3Si9B36C", "space_group": "R3m", "property": "vacancy", "of": {"defect": "Ca vacancy", "charge": 0}, "method": {"name": "r²SCAN supercell, relaxed in a fixed cell", "program": "dft", "known_error": "In 25 pure metals the vacancy's energy was 0.3 eV from the measured one on average and up to 1.1 eV off, and five vacancies other than O's in compounds with a gap were 0.2 to 1.1 eV too low; no alloy or metallic compound was checked, and of magnetic compounds only two oxides, whose O vacancies were 0.3 and 0.9 eV too high."}, "notes": ["It is in a supercell of 98 atoms that repeats every 10.1 Å.", "In the compound the chemical potential of Ca is at most its element's, and wherever it is lower, the vacancy costs less by as much.", "This functional tends to spread holes that may really be localised, with a distortion and a deep level, and no starting structure was made to localise a single one.", "Only the neutral defect was calculated, though in a crystal with a gap a charged one may cost less.", "The remaining notes are on the crystal's structure and ground state.", "The gap in r²SCAN is typically 20 to 30% too narrow, by our tests."], "caution": "Some of these results are doubtful; see the notes after them.", "structure": {"cell": {"a": 10.146, "c": 16.558}, "sites": [["Ca", "9b", 0.1661, 0.8339, 0], ["Si", "3a", 0, 0, 0.0945], ["Si", "3a", 0, 0, 0.2364], ["Si", "3a", 0, 0, 0.7116], ["Si", "9b", 0.1325, 0.8675, 0.2728], ["Si", "9b", 0.1999, 0.8001, 0.7288], ["B", "9b", 0.0858, 0.9142, 0.5632], ["B", "9b", 0.1432, 0.8568, 0.3982], ["B", "9b", 0.1855, 0.8145, 0.6034], ["B", "9b", 0.2366, 0.7634, 0.4367], ["B", "18c", 0.0007, 0.1783, 0.8642], ["B", "18c", 0.0069, 0.2952, 0.5518], ["B", "18c", 0.0393, 0.3631, 0.4505], ["B", "18c", 0.1603, 0.4908, 0.1356], ["C", "3a", 0, 0, 0.6006]], "relaxed_in": "r²SCAN", "starting_structure": "a guess, made by putting other elements into another crystal's structure, and relaxing or resizing it with learned potentials"}, "values": {"formation_energy_with_its_atom_put_in_its_element_eV": 4.13, "the_same_with_no_atom_moved_eV": 4.32, "element_as": "fcc Ca (space group Fm-3m)", "change_of_net_moment_muB": 0.0}, "ground_state": {"method": "r²SCAN", "program": "dft", "energy_above_hull_meV_per_atom": 0, "magnetic_order": "none"}, "notes_on_the_results": {"notes": ["Relaxing moves the nearest atoms: 12 B by 0.01 Å inwards on average; 5 Si by 0.07 Å inwards on average.", "The crystal's gap in r²SCAN is 1.87 eV, and the vacancy leaves 2.0 holes in the valence band or near it. Electrons or holes crowd the band of so small a cell, and an estimate of that, 0.50 eV, has been taken off the energy. Even so, the vacancy's energy can lie 0.5 eV from a lone one's.", "A learned potential (PET-OMat) gave DFT its first guess, and found no other low minimum by pushing the atoms around this vacancy."]}, "run_times": {"this_property": ["The learned potential PET-OMat, relaxations of a supercell with a vacancy (97 atoms, 1 defect position): 57 s on 16 vCPUs (AMD EPYC).", "r²SCAN relaxation in a fixed cell, 2 runs (2×2×2 k-mesh, 5 steps): 21 s (97 atoms) and 22 s (98 atoms) on 16 vCPUs (AMD EPYC).", "r²SCAN single point, 5 runs: from 11 s (49 atoms, 50 k-points) to 40 s (97 atoms, 2×2×2 k-mesh, spin-polarised) on 16 vCPUs (AMD EPYC), summing to 2.0 min.", "r²SCAN single point (49 atoms, 16 k-points): 17 s on 4 vCPUs (AMD EPYC).", "Together these used 61 vCPU-minutes.", "Its runs, timed or not, include those on the perfect crystal, but not any shared ones behind its element's energy."]}}